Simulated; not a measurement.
{"formula": "TiO", "space_group": "P-62m", "property": "surface energy and work function", "of": {"face": "(1 1 -2 0)", "terminations": ["2 O, with O at 0.46 Å beneath it as cut", "3 Ti, with O at 0.53 Å beneath it as cut"]}, "method": {"name": "r²SCAN on a slab", "program": "dft", "known_error": "In our r²SCAN tests, work functions were 0.2 eV too low on average and up to 0.7 (37 faces of 16 crystals), and five elements' mean surface energies within 21% of measurement; compounds' are untested."}, "notes": ["The surface stress is rough: in our test on one face of a metal, it went from 0.8 to 1.9 N/m with the mesh and the thickness.", "The cut breaks 20.2 Ti–O (1.96 to 2.10 Å) and 8.1 Ti–Ti (2.87 Å) bonds per nm², for the two new faces together.", "The slab's two sides differ, so its energy and stress are their means, and any pair of numbers is in the order of the terminations.", "In r²SCAN+U (U = 1.4 eV on Ti) the crystal is a metal. Here it's relaxed and cut without the U, since our slabs can't be started from the orbitals that it fills with one. The slab's d or f electrons may still have settled in other orbitals than the crystal's, which isn't checked directly.", "The slab's atoms weren't shaken in DFT, so any distortion that orders the orbitals at the face may have been missed. In our tests with a U on six faces whose ions have a choice of orbitals, shaking lowered two surface energies, by 12 and 23%.", "The slab is bare and stoichiometric. A learned potential (PET-OMat) chose its cut and starting positions, from which r²SCAN relaxed it, with its middle held. A reconstruction may have been missed, and no other thickness was tried."], "structure": {"cell": {"a": 4.979, "c": 2.866}, "sites": [["Ti", "1a", 0, 0, 0], ["Ti", "2d", "1/3", "2/3", 0.5], ["O", "3f", 0.3942, 0, 0]], "relaxed_in": "r²SCAN", "starting_structure": "a calculated one from the Materials Project", "slab": {"atoms": 30, "thickness_A": 12.4, "surface_cell": {"a": 2.87, "b": 8.62, "gamma": 90.0}}}, "values": {"mean_surface_energy_J_per_m2": 1.86, "work_function_eV": [4.53, 3.94], "mean_tensile_surface_stress_averaged_over_directions_N_per_m": 3.0, "outer_atoms_move_out_from_slab_middle_A": [{"O": -0.12}, {"Ti": {"least": -0.16, "greatest": 0.03}}]}, "measured": ["Measured on TiO (phase not stated): work function 4.7 eV (photoemission spectroscopy)."], "ground_state": {"method": "r²SCAN", "program": "dft", "energy_above_hull_meV_per_atom": 0, "magnetic_order": "none"}, "run_times": {"this_property": ["The learned potential PET-OMat, first guess at the structure, which DFT may not use (6 atoms): 8 s on 4 vCPUs (AMD EPYC).", "The learned potential PET-OMat, screening and relaxations of candidate slabs, 3 runs (at most 112 atoms): from 41 s (1 face) to 3.0 min (11 faces) on 16 vCPUs (AMD EPYC), summing to 4.7 min.", "r²SCAN relaxation in a fixed cell, 4 runs (cell with vacuum): from 2.2 min (30 atoms, 65 k-points, 5 steps) to 10 min (48 atoms, 52 k-points, 6 steps) on 16 vCPUs, summing to 18 min.", "r²SCAN single point, 5 runs: from 49 s (24 atoms, 209 k-points, cell with vacuum) to 3.2 min (48 atoms, 114 k-points, cell with vacuum) on 16 vCPUs (AMD EPYC), summing to 7.2 min.", "r²SCAN single point, 3 runs (6 atoms): from 56 s (3,388 k-points) to 60 s (3,591 k-points) on 4 vCPUs (AMD EPYC), summing to 2.9 min.", "Together these used 8.1 vCPU-hours.", "These runs were for 4 cuts of its faces together."]}}